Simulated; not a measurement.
{"formula": "CdP2", "space_group": "P4_32_12", "property": "the electronic and static permittivities, Born charges and optical vibrations at Γ", "method": {"name": "the dielectric response, starting from the crystal as relaxed in r²SCAN+D4", "program": "our DFT code", "run_in": "r²SCAN+D4", "as_run": ["Our DFT code calculated the response to a field by perturbation theory in r²SCAN, and the vibrations at Γ from displacements in r²SCAN+D4, for the relaxed crystal."], "by_quantity": ["birefringence: r²SCAN, of the electrons alone, at long wavelengths; in size", "electronic permittivity: r²SCAN", "refractive index: r²SCAN, of the electrons alone, at long wavelengths"], "in_general": "Perturbation theory gives the electronic permittivity and, except in most magnets, the Born charges. Where it can't take the ground state's functional, another stands in. Harmonic vibrations give the ions' part. Against measurements, r²SCAN's electronic permittivity was typically 5% off (HSE06's 2%), at worst 31% high or 66% low, and the top frequency 3%. Across 120 crystals, r²SCAN's static permittivity was typically 4% off below 20, and 21% above. Our DFT code gives the electrons' response and force constants. A repeat uses VASP. Our own scripts take slopes where runs give only forces or Berry phases, impose symmetry and sum rules, find the modes, and apply Gonze and Lee's formulas."}, "notes": ["Our DFT code calculated the response to a field by perturbation theory in r²SCAN, and the vibrations at Γ from displacements in r²SCAN+D4, for the relaxed crystal."], "values": {"electronic_permittivity": "8.91 (in r²SCAN)", "static_permittivity": 10.6, "refractive_index": "2.985 (in r²SCAN)", "birefringence": "0.095 (in r²SCAN)", "lowest_optical_vibration_at_Γ_in_cm⁻¹": 40, "highest_vibration_at_Γ_without_the_longitudinal_shift_in_cm⁻¹": 472, "highest_vibration_at_Γ_with_the_longitudinal_shift_in_cm⁻¹": 473}, "structure": {"cell": {"a": 5.293, "c": 19.765}, "sites": [["Cd", "8b", 0.1256, 0.3481, 0.2018], ["P", "8b", 0.0209, 0.0222, 0.6261], ["P", "8b", 0.1924, 0.7155, 0.4349]], "relaxed_in": "r²SCAN+D4", "starting_structure": "a calculated one from the Materials Project"}, "notes_on_the_results": {"notes": ["Electronic permittivity ε∞, with the ions held: 9.10 in the plane of a and b and 8.54 along c, with a mean of 8.91. Well below the gap and above the vibrations, the mean gives a refractive index of 2.985, and the birefringence is 0.095, with the lower index for a field along c.", "Born charges in e, as means over directions: Cd +1.80 (principal values +1.41, +1.80 and +2.18), P1 −0.98 (principal values −1.33, −1.28 and −0.33), P2 −0.82 (principal values −1.34, −1.05 and −0.06).", "Static permittivity, with the ions free and the cell held: 10.8 in the plane of a and b and 10.3 along c, with a mean of 10.6. Of the 1.70 that the ions add to the mean, 0.55 comes from the vibration at 183 cm⁻¹ (kinetic energy 64% P and 36% Cd), 0.42 from that at 207 cm⁻¹ (64% P and 36% Cd) and 0.18 from that at 117 cm⁻¹ (81% P and 19% Cd). The polar vibrations' mean frequency, weighted by what each adds and taken over inverse squares, is 170 cm⁻¹. That leaves out those under 77 cm⁻¹, which together add only 0.08.", "Optical vibrations at Γ, without the longitudinal shift, run from 40 to 472 cm⁻¹, and number 69. The lowest one's kinetic energy is 69% Cd and 31% P, and the highest one's 100% P. With the field that a long polar wave brings, the highest frequency in any direction is 473 cm⁻¹."]}, "run_times": {"this_calculation": ["Our DFT code, r²SCAN+D4 finite-difference Γ-point phonons with their ground state (24 atoms, 32 k-points): 2.4 min on 16 vCPUs (AMD EPYC).", "Our DFT code, r²SCAN DFPT permittivity and Born charges with their ground state (24 atoms, 32 k-points, 400-point k-mesh for the field's response in a reduced basis): 3.6 min on 16 vCPUs (AMD EPYC).", "Together these used 97 vCPU-minutes."]}}